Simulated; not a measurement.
{"formula": "NbFe4Ru", "space_group": "F-43m", "property": "relaxed structure and formation energy", "method": {"name": "r²SCAN", "program": "dft", "known_error": "On magnetic metals in our tests, it missed measured formation enthalpies by 0.08 eV per atom and volumes by 2% on average. Its competing phases and elements may have used any of our builds. Put on one zero, their energies agreed within 0.13 meV per atom in nine of ten, but about one magnetic run in fifty ended in another state."}, "notes": ["A learned potential took the relaxation's first steps, and DFT finished it. No distortion of lower symmetry was looked for, except any that an order of spins or orbitals brings, so the crystal may be unstable against one.", "The hull is built from a list of measured and predicted phases of these elements, in the same method. Most of those were relaxed by a learned potential and then loosely by DFT, which in a few left the potential's cell as it was.", "In our tests the cohesive energies of 22 transition metals missed by 0.4 eV per atom on average, and a compound carries its elements' errors in proportion.", "The states at the Fermi level are averaged over about 0.1 eV.", "The formation energy is relative to bcc Nb, ferromagnetic bcc Fe and hcp Ru.", "Our list of phases has no other structure of this formula, so none was compared.", "r²SCAN puts the magnetic metals Cr, Fe and Co too low in energy beside many of their compounds, so one that has been made can seem unstable, most of all where that element is among its competing phases. In our tests, the formation energies of CoSb, Co₂P, Zr₂Co, HfCo₂, FeGe, FeSi and Cr₃Si lay about 0.1 to 0.2 eV per atom above measured ones, but those of Pt's alloys with Cr or Fe (CrPt₃, FePt, FePt₃ and Fe₃Pt) lay about as far below.", "The calculation leaves out spin–orbit coupling, which is strong on Ru, and can change or remove the moments, and with them the order and any gap.", "r²SCAN can give a metal moments that are too large, or that the real one lacks, and can choose the wrong order."], "values": {"formation_energy_eV_per_atom": -0.033, "energy_above_hull_meV_per_atom": 70, "cohesive_energy_eV_per_atom": 5.26, "band_gap_eV": 0.0, "states_at_fermi_level_per_eV_per_atom": 0.77, "unenhanced_sommerfeld_coefficient_mJ_per_K2_per_mol_of_atoms": 1.81, "density_g_per_cm3": 8.77, "volume_Å3_per_atom": 13.17, "magnetic_order": "ferrimagnetic", "kind_of_order_is_decided_in_this_method": true, "net_moment_μB_per_formula_unit": 11.15, "dimensions_of_bonding": 3, "is_polar": false, "nearest_neighbours_Å": {"Fe–Fe": 2.4, "Fe–Ru": 2.82, "Nb–Fe": 2.82}, "neighbours": {"Nb": "12 Fe at 2.82 Å and 4 Ru at 2.95 Å", "Fe": "6 Fe (3 at 2.40 and 3 at 2.41 Å), 3 Ru at 2.82 Å and 3 Nb at 2.82 Å [icosahedron]", "Ru": "12 Fe at 2.82 Å and 4 Nb at 2.95 Å"}, "lowest_mixture_of_other_formulas": [{"formula": "Fe", "share_of_atoms": 0.667}, {"formula": "NbRu", "space_group": "Immm", "share_of_atoms": 0.333, "formation_energy_eV_per_atom": -0.309, "structure_is_by_analogy": true}], "energy_above_that_mixture_meV_per_atom": 70}, "structure": {"cell": {"a": 6.812}, "sites": [["Nb", "4a", 0, 0, 0], ["Fe", "16e", 0.6248, 0.6248, 0.6248], ["Ru", "4c", 0.25, 0.25, 0.25]], "relaxed_in": "r²SCAN", "before_relaxation": {"source": "a calculated one from the Alexandria database", "space_group": "F-43m", "cell": {"a": 6.717}, "sites": [["Nb", "4a", 0, 0, 0], ["Fe", "16e", 0.6246, 0.6246, 0.6246], ["Ru", "4c", 0.25, 0.25, 0.25]]}}, "run_times": {"relaxation_and_ground_state": ["The learned potential PET-OMat, first guess at the structure, which DFT may not use (6 atoms): 10 s on 4 vCPUs (AMD EPYC).", "r²SCAN single point, 2 runs (6 atoms, spin-polarised): 10 s (5×5×5 k-mesh) and 24 s (8×8×8 k-mesh, light settings) on 4 vCPUs (AMD EPYC).", "r²SCAN relaxation (6 atoms, 8×8×8 k-mesh, spin-polarised, 6 steps): 19 s on 4 vCPUs (AMD EPYC).", "r²SCAN relaxation, 3 runs (12 atoms, 256 k-points, spin-polarised): from 24 s (7 steps) to 61 s (8 steps) on 16 vCPUs (AMD EPYC), summing to 1.9 min.", "r²SCAN single point, 10 runs: from 6 s (6 atoms, 8×8×8 k-mesh, light settings) to 32 s (12 atoms, 256 k-points, spin-polarised, light settings) on 4 vCPUs (AMD EPYC), summing to 3.3 min.", "r²SCAN single point, 4 runs (12 atoms, spin-polarised): from 14 s (256 k-points, light settings) to 23 s (576 k-points) on 16 vCPUs (AMD EPYC), summing to 74 s.", "r²SCAN single point with band energies (6 atoms, 10×10×10 k-mesh, bands at 108 k-points, spin-polarised): 33 s on 4 vCPUs (AMD EPYC).", "Together these used 69 vCPU-minutes."]}}